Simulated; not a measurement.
{"material": "amorphous Nb₀.₆Hf₀.₄O₂.₃ on InGaAs₂", "family": "amorphous insulators on silicon, germanium and other cubic channels", "design": {"channel": "InGaAs2", "host": "Nb", "guest": "Hf", "share": 0.4, "nitrogen": 0}, "what": "one periodic stack of amorphous Nb₀.₆Hf₀.₄O₂.₃ and InGaAs₂(001), with two interfaces", "formula": "Ga24Hf16In24Nb24As40O104", "method": "A stack is periodic, with two abrupt interfaces on InGaAs₂(001), and has no native oxide, interlayer, hydrogen or fixed charge. Both of the channel's faces end in Ga and In. The insulator has just enough extra anions to take the electrons of the faces' cut bonds. The channel is an unstrained, ordered cell of eight atoms, and not a random alloy. The insulator was melted and quenched between the faces by the learned potential PET-MAD, with every mass set to 25 u, under restraints that keep the channel whole, its back bonds free of anions, the anions apart and the film unpolarised. Then r²SCAN relaxed it for up to about eight steps at one k-point, with the channel's inner planes held, and lined up the two sides by the potentials at their atoms. The insulator's edges are medians over 6 cells of the glass alone, which PET-MAD quenched and r²SCAN relaxed. They are from PBE0 with 1/ε∞ of exact exchange, in one snapshot of PET-MAD's zero-point and 300 K vibrations. The channel's edges are HSE06's at r²SCAN's lattice, with the valence edge raised as spin–orbit coupling raises r²SCAN's. The code is our DFT code, but for the channel's lattice and spin–orbit shift and the glass's ε∞, which are VASP's.", "check_against_measurements": {"summary": "This method failed its check, against internal photoemission from one group on 12 channels and photoemission from seven groups on silicon. Between channels, a change in the insulator's conduction edge over the channel's valence edge was 0.68 eV off (root mean square), where 0.5 was allowed and predicting no change gives 0.70. A change of insulator was 0.69 eV off for electrons, against 0.64, and 0.87 for holes, against 0.92. Without silica, both were about twice as far off as predicting no change. Against internal photoemission, the conduction edges of insulators other than silica lay 0.5 eV too low on silicon, on average, and 0.5 eV too high on germanium. Barriers for holes were 0.7 eV too high on average, and Al₂O₃'s and HfO₂'s on silicon 0.9 to 2.3 eV too high. Nine of the alloy channels weren't compared, SiGe among them. The channel's gap, which the barrier for electrons subtracts, is unchecked, as are the density, the permittivity and the bonds.", "properties": {}}, "caveats": ["The potential feels no long-range field, and it sets where the ions near the interface end up, and so the interface's dipole. Melting eight pairs again in r²SCAN moved their mean barriers by up to 0.7 eV, and the standard errors leave that out.", "A stack has a gap if r²SCAN gives it over 0.3 eV at its one k-point. The others are averaged in, and the mean is unsound if they are the majority.", "By our own rule, a cell is partly crystallised if its cations' strongest Bragg peak is over half a perfect crystal's. Glassy ones have 0.15 to 0.4 of it, and some lie between.", "The hybrid's gaps of these glasses can miss those of real films by about 2 eV either way. Silica's is 9.9 eV against a measured 8.9 (Afanas'ev and Stesmans, 2000)."], "this_stack": {"electron_barrier_ev": 1.812, "hole_barrier_ev": 2.877, "r2scan_gap_at_one_k_point_ev": 1.367}, "mean_of_all_stacks": {"electron_barrier_ev": 1.423, "hole_barrier_ev": 3.266, "percent_with_a_gap": 100.0}, "partly_crystallised": false, "strongest_bragg_peak_of_the_cations": 0.214, "mean_atom_of_the_channel_faces": {"bonds_to_insulator_anions": 2.188, "bonds_to_insulator_cations": 0.062, "bonds_along_the_face": 0.0, "share_with_under_four_bonds": 0.0}, "largest_force_left_ev_angstrom": 0.651, "quench_ps": 13.8, "structure_from_learned_potential": {"lattice_angstrom": [[11.782, 0.0, 0.0], [0.0, 11.782, 0.0], [0.0, 0.0, 34.501]], "sites_fractional": [["Ga", 0.993, 0.9864, 0.4272], ["In", 0.2204, 0.2086, 0.4323], ["Ga", 0.9998, 0.5317, 0.4303], ["In", 0.2248, 0.7285, 0.4271], ["Ga", 0.4518, 0.036, 0.4341], ["In", 0.8109, 0.2911, 0.4369], ["Ga", 0.5181, 0.4925, 0.4157], ["In", 0.7136, 0.7247, 0.4204], ["As", 0.1086, 0.3753, 0.3919], ["As", 0.373, 0.1386, 0.3807], ["As", 0.1149, 0.8725, 0.3834], ["As", 0.381, 0.6223, 0.3852], ["As", 0.6362, 0.3582, 0.3816], ["As", 0.8799, 0.1258, 0.3882], ["As", 0.5967, 0.8817, 0.3861], ["As", 0.8885, 0.6395, 0.382], ["Ga", 0.9983, 0.2513, 0.3441], ["In", 0.2486, 0.9974, 0.3406], ["Ga", 0.0015, 0.7545, 0.3393], ["In", 0.2434, 0.4919, 0.3438], ["Ga", 0.5065, 0.2542, 0.34], ["In", 0.7436, 0.9948, 0.3438], ["Ga", 0.5005, 0.752, 0.3417], ["In", 0.7556, 0.5025, 0.3415], ["As", 0.1151, 0.125, 0.2988], ["As", 0.385, 0.375, 0.2988], ["As", 0.1151, 0.625, 0.2988], ["As", 0.385, 0.875, 0.2988], ["As", 0.6151, 0.125, 0.2988], ["As", 0.885, 0.375, 0.2988], ["As", 0.6151, 0.625, 0.2988], ["As", 0.885, 0.875, 0.2988], ["Ga", 0.0, 0.0, 0.2561], ["In", 0.25, 0.25, 0.2561], ["Ga", 0.0, 0.5, 0.2561], ["In", 0.25, 0.75, 0.2561], ["Ga", 0.5, 0.0, 0.2561], ["In", 0.75, 0.25, 0.2561], ["Ga", 0.5, 0.5, 0.2561], ["In", 0.75, 0.75, 0.2561], ["As", 0.1151, 0.375, 0.2134], ["As", 0.385, 0.125, 0.2134], ["As", 0.1151, 0.875, 0.2134], ["As", 0.385, 0.625, 0.2134], ["As", 0.6151, 0.375, 0.2134], ["As", 0.885, 0.125, 0.2134], ["As", 0.6151, 0.875, 0.2134], ["As", 0.885, 0.625, 0.2134], ["Ga", 0.0, 0.25, 0.1707], ["In", 0.25, 0.0, 0.1707], ["Ga", 0.0, 0.75, 0.1707], ["In", 0.25, 0.5, 0.1707], ["Ga", 0.5, 0.25, 0.1707], ["In", 0.75, 0.0, 0.1707], ["Ga", 0.5, 0.75, 0.1707], ["In", 0.75, 0.5, 0.1707], ["As", 0.1151, 0.125, 0.1281], ["As", 0.385, 0.375, 0.1281], ["As", 0.1151, 0.625, 0.1281], ["As", 0.385, 0.875, 0.1281], ["As", 0.6151, 0.125, 0.1281], ["As", 0.885, 0.375, 0.1281], ["As", 0.6151, 0.625, 0.1281], ["As", 0.885, 0.875, 0.1281], ["Ga", 0.996, 0.004, 0.0859], ["In", 0.259, 0.2432, 0.0855], ["Ga", 0.9978, 0.5003, 0.0884], ["In", 0.2518, 0.7546, 0.0833], ["Ga", 0.4985, 0.9973, 0.0883], ["In", 0.7513, 0.2552, 0.084], ["Ga", 0.5007, 0.5014, 0.0846], ["In", 0.7523, 0.7498, 0.0853], ["As", 0.1316, 0.3933, 0.0506], ["As", 0.3835, 0.1061, 0.0434], ["As", 0.1114, 0.8859, 0.0415], ["As", 0.3941, 0.6332, 0.0402], ["As", 0.6212, 0.3866, 0.0405], ["As", 0.8977, 0.1363, 0.0411], ["As", 0.6218, 0.8895, 0.0472], ["As", 0.8819, 0.6128, 0.0442], ["Ga", 0.0409, 0.2639, 0.0075], ["In", 0.2159, 0.0294, 0.9941], ["Ga", 0.0072, 0.7347, 0.008], ["In", 0.235, 0.5293, 0.0024], ["Ga", 0.5043, 0.2424, 0.0093], ["In", 0.7259, 0.0446, 0.0053], ["Ga", 0.533, 0.7497, 0.0033], ["In", 0.7338, 0.5321, 0.9928], ["O", 0.5999, 0.0212, 0.9081], ["O", 0.1145, 0.0602, 0.8604], ["Nb", 0.2055, 0.6866, 0.848], ["O", 0.9724, 0.9909, 0.7918], ["O", 0.646, 0.8307, 0.5328], ["O", 0.8308, 0.21, 0.5842], ["Hf", 0.6803, 0.1199, 0.5941], ["O", 0.8482, 0.4014, 0.867], ["O", 0.222, 0.0845, 0.7767], ["Hf", 0.061, 0.7111, 0.9278], ["O", 0.2157, 0.8416, 0.8528], ["O", 0.6188, 0.9547, 0.6005], ["Nb", 0.4704, 0.3559, 0.6168], ["O", 0.408, 0.1534, 0.7293], ["O", 0.9262, 0.5215, 0.6123], ["O", 0.926, 0.9156, 0.6885], ["O", 0.9658, 0.7575, 0.5326], ["Nb", 0.2897, 0.38, 0.818], ["O", 0.0199, 0.5265, 0.9234], ["O", 0.9076, 0.7441, 0.7774], ["O", 0.5691, 0.2257, 0.6136], ["Nb", 0.6701, 0.7436, 0.8485], ["O", 0.5844, 0.2596, 0.7826], ["O", 0.1842, 0.531, 0.6235], ["O", 0.6399, 0.6672, 0.9792], ["Hf", 0.7385, 0.5237, 0.4863], ["O", 0.3138, 0.0472, 0.4638], ["Hf", 0.0399, 0.5051, 0.6513], ["O", 0.594, 0.1621, 0.8577], ["Nb", 0.9818, 0.2083, 0.5969], ["O", 0.7745, 0.4786, 0.9344], ["O", 0.1259, 0.6644, 0.8029], ["O", 0.1306, 0.6612, 0.9823], ["O", 0.9685, 0.474, 0.8052], ["O", 0.138, 0.2853, 0.8233], ["Nb", 0.5951, 0.5728, 0.5764], ["Nb", 0.631, 0.8693, 0.9283], ["O", 0.4535, 0.3895, 0.4524], ["Nb", 0.5915, 0.9652, 0.5092], ["Nb", 0.5485, 0.1335, 0.755], ["O", 0.4361, 0.2716, 0.5249], ["O", 0.0249, 0.4187, 0.7032], ["Nb", 0.0324, 0.2632, 0.7007], ["O", 0.0853, 0.091, 0.4545], ["O", 0.6148, 0.1678, 0.9782], ["O", 0.7582, 0.8709, 0.8257], ["O", 0.2616, 0.0701, 0.9354], ["O", 0.7694, 0.9377, 0.7425], ["Hf", 0.5349, 0.3112, 0.8376], ["Nb", 0.9275, 0.7893, 0.6571], ["Nb", 0.5327, 0.2896, 0.4829], ["O", 0.6028, 0.5295, 0.5249], ["O", 0.1611, 0.1977, 0.9815], ["O", 0.0673, 0.216, 0.752], ["O", 0.99, 0.654, 0.6765], ["O", 0.9309, 0.2152, 0.8198], ["O", 0.725, 0.7648, 0.9019], ["Nb", 0.1577, 0.4626, 0.9061], ["Nb", 0.8879, 0.3608, 0.9249], ["O", 0.7355, 0.9304, 0.9607], ["O", 0.2112, 0.6222, 0.904], ["O", 0.8583, 0.4967, 0.5257], ["O", 0.5405, 0.1516, 0.4588], ["O", 0.5095, 0.9239, 0.4646], ["O", 0.7478, 0.6533, 0.5728], ["Nb", 0.3024, 0.2448, 0.9412], ["Hf", 0.0036, 0.9259, 0.5683], ["O", 0.8639, 0.4626, 0.4474], ["O", 0.2638, 0.3364, 0.7622], ["O", 0.6846, 0.3481, 0.4812], ["O", 0.1851, 0.484, 0.8488], ["Nb", 0.2139, 0.9737, 0.8889], ["O", 0.7632, 0.0632, 0.6416], ["O", 0.0779, 0.255, 0.5561], ["O", 0.0893, 0.5898, 0.5535], ["O", 0.7792, 0.7876, 0.6376], ["O", 0.6211, 0.4524, 0.6073], ["O", 0.3329, 0.2898, 0.5968], ["O", 0.3807, 0.4963, 0.7882], ["Nb", 0.2606, 0.5456, 0.5738], ["Nb", 0.481, 0.571, 0.8224], ["O", 0.3606, 0.0083, 0.8683], ["O", 0.0285, 0.6976, 0.868], ["O", 0.9397, 0.8879, 0.4631], ["Nb", 0.2828, 0.9602, 0.5097], ["O", 0.504, 0.8369, 0.9588], ["O", 0.5808, 0.6902, 0.8046], ["O", 0.8973, 0.1817, 0.6994], ["O", 0.2807, 0.677, 0.5456], ["O", 0.6193, 0.0985, 0.5386], ["O", 0.2246, 0.0921, 0.5351], ["O", 0.0152, 0.815, 0.6143], ["O", 0.9502, 0.3412, 0.9734], ["O", 0.6175, 0.4579, 0.824], ["Hf", 0.6186, 0.1943, 0.9179], ["O", 0.6131, 0.3532, 0.8915], ["O", 0.5347, 0.0213, 0.7934], ["O", 0.2475, 0.4296, 0.5399], ["O", 0.8317, 0.8963, 0.5634], ["O", 0.6302, 0.5746, 0.4405], ["Nb", 0.854, 0.8912, 0.7829], ["O", 0.7947, 0.627, 0.8445], ["Hf", 0.8023, 0.0456, 0.6942], ["O", 0.556, 0.851, 0.8673], ["O", 0.6567, 0.112, 0.7177], ["O", 0.3824, 0.3069, 0.9843], ["Hf", 0.9584, 0.6373, 0.8186], ["O", 0.3642, 0.6665, 0.841], ["O", 0.4429, 0.377, 0.6649], ["O", 0.0988, 0.6285, 0.461], ["Hf", 0.077, 0.1207, 0.8057], ["O", 0.0191, 0.0598, 0.6073], ["Hf", 0.7026, 0.4938, 0.876], ["O", 0.5595, 0.7215, 0.5992], ["O", 0.1491, 0.8788, 0.5411], ["Nb", 0.2549, 0.1962, 0.7401], ["O", 0.9406, 0.7636, 0.9613], ["O", 0.2442, 0.8136, 0.4799], ["Hf", 0.9172, 0.6004, 0.5622], ["Nb", 0.0447, 0.1738, 0.5017], ["O", 0.0315, 0.3345, 0.8933], ["O", 0.979, 0.0539, 0.5295], ["Nb", 0.9874, 0.3481, 0.8372], ["O", 0.4154, 0.435, 0.8546], ["Hf", 0.8284, 0.8437, 0.5025], ["O", 0.4451, 0.2091, 0.921], ["O", 0.7302, 0.9707, 0.4828], ["O", 0.9242, 0.2488, 0.4835], ["O", 0.2268, 0.4256, 0.9539], ["O", 0.1859, 0.264, 0.4888], ["O", 0.0189, 0.3035, 0.6398], ["Hf", 0.5161, 0.0093, 0.8519], ["O", 0.1839, 0.2059, 0.6904], ["O", 0.1435, 0.868, 0.9232], ["Nb", 0.6848, 0.8188, 0.5907], ["O", 0.3777, 0.2496, 0.8226], ["O", 0.4229, 0.5167, 0.5878], ["O", 0.2474, 0.312, 0.8962], ["O", 0.5807, 0.6147, 0.874], ["O", 0.7924, 0.2368, 0.9242], ["Hf", 0.2733, 0.2604, 0.5435], ["O", 0.7778, 0.6965, 0.4791], ["O", 0.4172, 0.9466, 0.5331], ["Hf", 0.1331, 0.7168, 0.5156]]}, "structure_after_r2scan": {"lattice_angstrom": [[11.782, 0.0, 0.0], [0.0, 11.782, 0.0], [0.0, 0.0, 34.501]], "sites_fractional": [["Ga", 0.9714, 0.9816, 0.418], ["In", 0.1925, 0.187, 0.4372], ["Ga", 0.004, 0.5152, 0.4262], ["In", 0.2164, 0.723, 0.4252], ["Ga", 0.4446, 0.0716, 0.4465], ["In", 0.7705, 0.2759, 0.4363], ["Ga", 0.5166, 0.5068, 0.4167], ["In", 0.7287, 0.7371, 0.4192], ["As", 0.1123, 0.364, 0.3916], ["As", 0.3656, 0.1392, 0.3863], ["As", 0.1104, 0.8689, 0.3816], ["As", 0.3795, 0.6294, 0.384], ["As", 0.6227, 0.3617, 0.3823], ["As", 0.8691, 0.1321, 0.3838], ["As", 0.5947, 0.8814, 0.3879], ["As", 0.8896, 0.6318, 0.3811], ["Ga", 0.9967, 0.251, 0.3429], ["In", 0.2513, 0.9983, 0.3421], ["Ga", 0.9989, 0.75, 0.3383], ["In", 0.2451, 0.4908, 0.3442], ["Ga", 0.4981, 0.2486, 0.3413], ["In", 0.7381, 0.9902, 0.3434], ["Ga", 0.5039, 0.7558, 0.3416], ["In", 0.7517, 0.4983, 0.3416], ["As", 0.1151, 0.125, 0.2988], ["As", 0.385, 0.375, 0.2988], ["As", 0.1151, 0.625, 0.2988], ["As", 0.385, 0.875, 0.2988], ["As", 0.6151, 0.125, 0.2988], ["As", 0.885, 0.375, 0.2988], ["As", 0.6151, 0.625, 0.2988], ["As", 0.885, 0.875, 0.2988], ["Ga", 0.0, 0.0, 0.2561], ["In", 0.25, 0.25, 0.2561], ["Ga", 0.0, 0.5, 0.2561], ["In", 0.25, 0.75, 0.2561], ["Ga", 0.5, 0.0, 0.2561], ["In", 0.75, 0.25, 0.2561], ["Ga", 0.5, 0.5, 0.2561], ["In", 0.75, 0.75, 0.2561], ["As", 0.1151, 0.375, 0.2134], ["As", 0.385, 0.125, 0.2134], ["As", 0.1151, 0.875, 0.2134], ["As", 0.385, 0.625, 0.2134], ["As", 0.6151, 0.375, 0.2134], ["As", 0.885, 0.125, 0.2134], ["As", 0.6151, 0.875, 0.2134], ["As", 0.885, 0.625, 0.2134], ["Ga", 0.0, 0.25, 0.1707], ["In", 0.25, 0.0, 0.1707], ["Ga", 0.0, 0.75, 0.1707], ["In", 0.25, 0.5, 0.1707], ["Ga", 0.5, 0.25, 0.1707], ["In", 0.75, 0.0, 0.1707], ["Ga", 0.5, 0.75, 0.1707], ["In", 0.75, 0.5, 0.1707], ["As", 0.1151, 0.125, 0.1281], ["As", 0.385, 0.375, 0.1281], ["As", 0.1151, 0.625, 0.1281], ["As", 0.385, 0.875, 0.1281], ["As", 0.6151, 0.125, 0.1281], ["As", 0.885, 0.375, 0.1281], ["As", 0.6151, 0.625, 0.1281], ["As", 0.885, 0.875, 0.1281], ["Ga", 0.9977, 0.002, 0.0852], ["In", 0.2594, 0.2425, 0.0857], ["Ga", 0.9981, 0.499, 0.0876], ["In", 0.2523, 0.753, 0.0833], ["Ga", 0.4984, 0.9973, 0.0879], ["In", 0.7519, 0.2555, 0.0833], ["Ga", 0.5019, 0.4999, 0.0842], ["In", 0.7542, 0.7477, 0.0854], ["As", 0.1314, 0.3903, 0.0495], ["As", 0.3822, 0.1048, 0.0424], ["As", 0.1124, 0.8818, 0.0399], ["As", 0.3935, 0.6308, 0.0394], ["As", 0.6216, 0.3875, 0.0386], ["As", 0.8978, 0.1334, 0.0404], ["As", 0.621, 0.8858, 0.0474], ["As", 0.881, 0.6109, 0.0424], ["Ga", 0.0447, 0.257, 0.0067], ["In", 0.2208, 0.021, 0.9923], ["Ga", 0.0078, 0.7311, 0.0059], ["In", 0.2348, 0.5259, 0.0012], ["Ga", 0.5032, 0.2406, 0.0082], ["In", 0.7253, 0.0388, 0.0051], ["Ga", 0.5288, 0.7512, 0.0027], ["In", 0.7306, 0.5395, 0.9898], ["O", 0.6114, 0.0038, 0.9069], ["O", 0.1234, 0.0503, 0.8514], ["Nb", 0.1999, 0.68, 0.8454], ["O", 0.9732, 0.9673, 0.7908], ["O", 0.5794, 0.7773, 0.5307], ["O", 0.778, 0.1594, 0.5955], ["Hf", 0.6263, 0.0795, 0.602], ["O", 0.8449, 0.3847, 0.8663], ["O", 0.2023, 0.1093, 0.7587], ["Hf", 0.0573, 0.7002, 0.9257], ["O", 0.2116, 0.8332, 0.8456], ["O", 0.6042, 0.9104, 0.5874], ["Nb", 0.4079, 0.3012, 0.6269], ["O", 0.4211, 0.1339, 0.7291], ["O", 0.8864, 0.5491, 0.6138], ["O", 0.8845, 0.8735, 0.6763], ["O", 0.9793, 0.7586, 0.5243], ["Nb", 0.2831, 0.3702, 0.8137], ["O", 0.0161, 0.5165, 0.9211], ["O", 0.9024, 0.7254, 0.7772], ["O", 0.5119, 0.1803, 0.6248], ["Nb", 0.6693, 0.7264, 0.8502], ["O", 0.5761, 0.2468, 0.785], ["O", 0.1385, 0.5151, 0.6295], ["O", 0.6394, 0.6787, 0.9746], ["Hf", 0.7558, 0.5179, 0.4786], ["O", 0.2971, 0.0546, 0.4716], ["Hf", 0.9897, 0.4812, 0.6514], ["O", 0.5822, 0.1479, 0.8578], ["Nb", 0.9315, 0.171, 0.6047], ["O", 0.7708, 0.4678, 0.9333], ["O", 0.1222, 0.6433, 0.801], ["O", 0.1303, 0.6557, 0.9795], ["O", 0.9597, 0.4557, 0.8044], ["O", 0.133, 0.2722, 0.8136], ["Nb", 0.5404, 0.5094, 0.5839], ["Nb", 0.6358, 0.8509, 0.9306], ["O", 0.4394, 0.4269, 0.4563], ["Nb", 0.5662, 0.9431, 0.5223], ["Nb", 0.5572, 0.118, 0.7577], ["O", 0.3669, 0.2648, 0.5147], ["O", 0.9719, 0.3878, 0.7021], ["Nb", 0.9949, 0.234, 0.6977], ["O", 0.0591, 0.0638, 0.4543], ["O", 0.6119, 0.1596, 0.9776], ["O", 0.7519, 0.8553, 0.8258], ["O", 0.251, 0.0584, 0.9319], ["O", 0.7715, 0.9129, 0.7411], ["Hf", 0.5218, 0.2978, 0.8393], ["Nb", 0.8797, 0.7384, 0.65], ["Nb", 0.5014, 0.329, 0.4908], ["O", 0.5227, 0.4299, 0.5376], ["O", 0.166, 0.19, 0.9808], ["O", 0.9842, 0.1725, 0.7458], ["O", 0.947, 0.6262, 0.6807], ["O", 0.9326, 0.1984, 0.8218], ["O", 0.7292, 0.7473, 0.9021], ["Nb", 0.1544, 0.4508, 0.9051], ["Nb", 0.8837, 0.3477, 0.9242], ["O", 0.7388, 0.9196, 0.9615], ["O", 0.208, 0.6096, 0.8998], ["O", 0.8523, 0.5146, 0.5243], ["O", 0.5297, 0.1953, 0.4627], ["O", 0.5054, 0.9525, 0.4725], ["O", 0.6814, 0.58, 0.572], ["Nb", 0.3008, 0.2348, 0.9407], ["Hf", 0.0189, 0.8943, 0.5682], ["O", 0.8697, 0.4429, 0.4451], ["O", 0.261, 0.3346, 0.7553], ["O", 0.6675, 0.3679, 0.4808], ["O", 0.1713, 0.4588, 0.8466], ["Nb", 0.2111, 0.9655, 0.8845], ["O", 0.6767, 0.0046, 0.6516], ["O", 0.992, 0.2024, 0.5557], ["O", 0.064, 0.5875, 0.5579], ["O", 0.7313, 0.7335, 0.6322], ["O", 0.5536, 0.403, 0.6225], ["O", 0.2997, 0.2276, 0.5963], ["O", 0.3836, 0.483, 0.7859], ["Nb", 0.2102, 0.5075, 0.5792], ["Nb", 0.4782, 0.5587, 0.822], ["O", 0.362, 0.9887, 0.8664], ["O", 0.0244, 0.6866, 0.8655], ["O", 0.8814, 0.8841, 0.4449], ["Nb", 0.2611, 0.9435, 0.5119], ["O", 0.4995, 0.8387, 0.9586], ["O", 0.5785, 0.6749, 0.8049], ["O", 0.8925, 0.1319, 0.6701], ["O", 0.269, 0.6079, 0.5414], ["O", 0.5676, 0.088, 0.5469], ["O", 0.1693, 0.0579, 0.5378], ["O", 0.9722, 0.7714, 0.606], ["O", 0.9547, 0.328, 0.9708], ["O", 0.6095, 0.4402, 0.8242], ["Hf", 0.6146, 0.1771, 0.9178], ["O", 0.6053, 0.3377, 0.8918], ["O", 0.5438, 0.003, 0.7949], ["O", 0.1662, 0.3772, 0.556], ["O", 0.7953, 0.7768, 0.5579], ["O", 0.6348, 0.5838, 0.4392], ["Nb", 0.8511, 0.8724, 0.7835], ["O", 0.7913, 0.6085, 0.8439], ["Hf", 0.7849, 0.0117, 0.6911], ["O", 0.5549, 0.8298, 0.8702], ["O", 0.6812, 0.11, 0.7257], ["O", 0.3877, 0.3069, 0.9801], ["Hf", 0.9546, 0.6187, 0.8177], ["O", 0.3583, 0.6529, 0.8387], ["O", 0.3533, 0.2935, 0.6761], ["O", 0.1015, 0.6117, 0.4593], ["Hf", 0.0697, 0.1108, 0.7967], ["O", 0.9966, 0.0249, 0.6057], ["Hf", 0.699, 0.4748, 0.8753], ["O", 0.5021, 0.6651, 0.5975], ["O", 0.166, 0.8373, 0.5495], ["Nb", 0.2766, 0.2108, 0.725], ["O", 0.9388, 0.7559, 0.959], ["O", 0.2296, 0.8051, 0.4802], ["Hf", 0.8913, 0.6256, 0.5624], ["Nb", 0.9937, 0.1329, 0.5022], ["O", 0.0299, 0.3206, 0.8926], ["O", 0.9465, 0.9813, 0.5232], ["Nb", 0.9905, 0.3331, 0.837], ["O", 0.4018, 0.424, 0.8531], ["Hf", 0.8399, 0.8413, 0.4988], ["O", 0.4403, 0.187, 0.9201], ["O", 0.7165, 0.9524, 0.5064], ["O", 0.8693, 0.194, 0.4815], ["O", 0.222, 0.4208, 0.953], ["O", 0.1238, 0.2364, 0.4927], ["O", 0.9814, 0.3014, 0.6329], ["Hf", 0.5204, 0.9888, 0.8533], ["O", 0.1486, 0.2041, 0.6889], ["O", 0.1391, 0.8546, 0.9163], ["Nb", 0.6345, 0.7515, 0.5818], ["O", 0.365, 0.2394, 0.8194], ["O", 0.3593, 0.4553, 0.5985], ["O", 0.2448, 0.3002, 0.8961], ["O", 0.5775, 0.5977, 0.8737], ["O", 0.7887, 0.2239, 0.9237], ["Hf", 0.2302, 0.2255, 0.5423], ["O", 0.7843, 0.6942, 0.4769], ["O", 0.3877, 0.9327, 0.5389], ["Hf", 0.1368, 0.6848, 0.5148]]}, "definitions": "The barrier for holes is the channel's valence edge less the insulator's, and that for electrons is the insulator's conduction edge less the channel's. By our own rule, the glass's valence edge passes over one filled level for every 20 anions, which in oxides usually puts it 0.2 to 0.7 eV under the highest, and with nitrogen can put it further. Its conduction edge passes over up to as many empty levels that are spread over fewer than ten atoms.", "run_times": ["r²SCAN and HSE06 on the channel's crystal in our DFT code (8 atoms): 279 s on 16 vCPUs (AMD EPYC).", "melt, quench and vibrations of the glass with PET-MAD, 6 runs (99 atoms): 2,102 to 2,988 s each on 4 vCPUs (AMD EPYC).", "r²SCAN relaxation of the glass in our DFT code, 6 runs (99 atoms): 211 to 707 s each on 16 vCPUs (AMD EPYC, Intel Xeon).", "levels of the glass in our DFT code, once with HSE06 and twice with dielectric-dependent PBE0, 6 runs (99 atoms): 361 to 695 s each on 16 vCPUs (AMD EPYC, Intel Xeon).", "melt and quench of the insulator on the channel with PET-MAD, 10 runs (232 atoms): 869 to 1,632 s each on 16 vCPUs (AMD EPYC).", "r²SCAN relaxation of the stack in our DFT code, 10 runs (232 atoms): 339 to 952 s each on 16 vCPUs (AMD EPYC, Intel Xeon)."]}